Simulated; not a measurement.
{"material": "Fm-3m Ca(110) on I4/mcm W₅Si₃(110)", "family": "joints between two conductors", "design": {"substrate": "W5Si3", "film": "Ca", "fit": 1}, "method": "One abrupt interface between two stoichiometric slabs in vacuum, at 0 K, with the film strained to the substrate. Indices are on the axes of each space group's standard setting. Each crystal was relaxed beforehand in r²SCAN+rVV10 in VASP. The learned potential PET-MAD ranked its faces and endings, and with D3 chose the arrangement, and but for magnetic metals and some other magnets set the film's thinning and inner displacements and each slab's far face, which DFT holds as they are. r²SCAN+rVV10 in our DFT code (PAW, 480 eV, dipole correction) relaxed up to 6 Å on each side of the interface, and the same atoms of each slab alone, for up to three pairs of endings. The values are those of the pair with the highest work of separation less the cost of its two cuts, which is the potential's less what the bare slabs gain in DFT.", "check_against_measurements": {"summary": "The works were compared with published values for 30 pairs. The 6 pairs of solid elements, whose values rest on estimated surface energies, were 0.27 J/m² off (root mean square), but the 24 of a metal on a carbide, nitride or boride, mostly measured as liquid drops and then raised by 28% (the median by which the solid metals' calculated surface energies exceed their liquids' measured surface tensions), were 1.3 J/m² too high on average, and their differences hardly beat predicting none (1.15 against 1.26 J/m²). The work functions of 41 faces, nearly all of elements, were 0.31 eV off, and 0.11 eV too low on average. Works between other compounds, and the distance, are unchecked. About a fifth of the library was added after this comparison: most of its magnets, ordered alloys and semimetals, every crystal of over 24 atoms, and those with Pr, Nd or a noble gas.", "properties": {"work of separation": {"bar": "missed, with an error in a change of 1.18 J/m², against a bar of 0.45 and 1.44 for predicting no change", "least_change_taken_as_resolved": "1.45 J/m²"}, "contact potential": {"bar": "missed, with an error in a change of 0.41 eV, against a bar of 0.30 and 0.82 for predicting no change", "least_change_taken_as_resolved": "0.45 eV"}}}, "warnings": ["Nothing tests how far the two crystals would react in time, or whether this interface could be grown. Other faces, endings or oxygen contents can give very different values."], "caution": "Some of these results are doubtful; see the notes after them.", "substrate": {"formula": "W5Si3", "space_group": "I4/mcm", "lattice_lengths_A": [9.595, 9.595, 4.925], "face": "(110)", "cells_in_the_ending": 1, "outer_planes_before_relaxing": "W₂Si, W₂ at 1.0 Å, W₂Si₂ at 2.4 Å", "on_the_relaxed_bare_face": "each element's outermost atom lies at a depth of 0.0 Å for Si and 0.3 Å for W", "bare_work_function_eV": 4.7}, "film": {"formula": "Ca", "space_group": "Fm-3m", "lattice_lengths_A": [5.555, 5.555, 5.555], "face": "(110)", "cells_in_the_ending": 1, "outer_planes_before_relaxing": "Ca, Ca at 2.0 Å", "note": "The lattice lengths are the unstrained crystal's, and the bare levels the strained film's.", "bare_work_function_eV": 2.9}, "fit": "6 cells of Ca(110) on 4 of W₅Si₃(110), with [1-1-1] along [001], in 133.7 Å² and 164 atoms; the film is strained by +2.4% and −0.3% in the plane and −0.1% along its normal", "values": {"work_of_separation_J_per_m2": 2.31, "shortest_distance_across_A": 2.89, "contact_potential_eV": -1.8}, "standard_errors": {"work_of_separation_J_per_m2": 0.01, "contact_potential_eV": 0.13, "shortest_distance_across_A": 0.09}, "definitions": {"work_of_separation_J_per_m2": "The energy to part the interface into two relaxed slabs, with the film still strained.", "shortest_distance_across_A": "The shortest distance between an atom of the substrate and one of the film.", "contact_potential_eV": "The film's work function less the substrate's, on the bare faces that join.", "standard_errors": "Rough allowances for tied endings, a field in a slab, charge in r²SCAN's bands or a semimetal's gap on the k-mesh. They aren't statistical, and leave out the method's own error."}, "search": ["the learned potential PET-MAD, with D3's dispersion, relaxed 32 placings of 3 pairs of endings, and has a work of separation of 2.27 J/m² for this one", "W₅Si₃ ends, before relaxing and in one cell of its face, in W₂Si, W₂ at 1.0 Å, W₂Si₂ at 2.4 Å"], "other_endings": ["in the same DFT with W₅Si₃ ending in Si, W₂Si at 1.0 Å, W₂ at 2.0 Å (the cut goes through a plane of Si₂, and leaves it partly filled, with Si), which ranks 0.09 J/m² behind: contact potential −2.06 eV and work of separation 2.29 J/m², with a bare work function of 4.97 eV for W₅Si₃ and Ca–Si nearest across (its joined cell's furthest atom, of Ca, moved 2.04 Å; less sure, for a rearranged joined cell)", "in the same DFT with W₅Si₃ ending in Si₂, W₂Si at 1.0 Å, W₂ at 2.0 Å, which ranks 0.26 J/m² behind: contact potential −1.92 eV and work of separation 2.07 J/m², with a bare work function of 4.83 eV for W₅Si₃ and Ca–Si nearest across (its joined cell's furthest atom, of Ca, moved 2.00 Å; less sure, for a rearranged joined cell)", "another pair of endings ties with the first, in this ranking or in the potential's alone, so its values could have come first"], "bonding": "shortest distance across 2.89 Å (Ca–W, the film's atom first); contacts within 1.17 times their covalent radii and 0.7 Å of both atoms' shortest: Ca–W 26.2 per nm² at 2.89–3.67 Å, Ca–Si 6.7 per nm² at 2.93–3.19 Å", "structure": {"cell_A": [[-9.851, 0.0, 0.0], [0.0, -13.57, 0.0], [0.0, 0.0, 38.4]], "symbols": "Si Si W W Si W W W W Si Si W W Si W W Si Si W W Si W W W W Si Si W W Si W W Si Si W W Si W W W W Si Si W W Si W W Si Si W W Si W W W W Si Si W W Si W W Si Si W W Si W W W W Si Si W W Si W W Si Si W W Si W W W W Si Si W W Si W W Si Si W W Si W W W W Si Si W W Si W W Si Si W W Si W W W W Si Si W W Si W W Ca Ca Ca Ca Ca Ca Ca Ca Ca Ca Ca Ca Ca Ca Ca Ca Ca Ca Ca Ca Ca Ca Ca Ca Ca Ca Ca Ca Ca Ca Ca Ca Ca Ca Ca Ca", "substrate_atoms": 128, "positions_from_the_learned_potential_A": [[-6.16, -6.78, 7.41], [-3.7, -6.78, 7.41], [-2.47, -2.02, 8.52], [-2.46, -4.76, 8.52], [-4.93, -3.39, 8.51], [-4.93, -5.73, 9.46], [-4.92, -1.05, 9.46], [-1.23, -3.39, 10.89], [-3.69, -3.39, 10.89], [-2.46, -1.1, 10.85], [-2.46, -5.69, 10.85], [-4.92, -1.0, 12.22], [-4.92, -5.79, 12.22], [-4.93, -3.39, 13.13], [-2.46, -4.76, 13.25], [-2.46, -2.03, 13.25], [-3.69, -6.78, 14.25], [-6.16, -6.78, 14.25], [-4.92, -2.03, 15.24], [-4.92, -4.76, 15.25], [-2.46, -3.4, 15.35], [-2.45, -5.79, 16.3], [-2.46, -1.01, 16.28], [-3.68, -3.41, 17.64], [-1.24, -3.39, 17.63], [-4.95, -1.13, 17.61], [-4.94, -5.71, 17.64], [-2.44, -1.04, 18.9], [-2.4, -5.73, 18.97], [-2.45, -3.37, 20.1], [-4.91, -4.64, 19.87], [-4.96, -1.98, 19.91], [-3.7, -13.56, 7.41], [-1.24, -13.57, 7.41], [-0.0, -8.81, 8.52], [-9.85, -11.54, 8.52], [-2.47, -10.18, 8.51], [-2.46, -12.52, 9.46], [-2.46, -7.84, 9.46], [-8.62, -10.18, 10.89], [-1.23, -10.18, 10.89], [-9.85, -7.88, 10.85], [-9.85, -12.47, 10.85], [-2.46, -7.79, 12.22], [-2.46, -12.57, 12.22], [-2.46, -10.18, 13.13], [0.0, -11.54, 13.25], [0.0, -8.81, 13.25], [-1.23, 0.0, 14.25], [-3.69, 0.0, 14.25], [-2.46, -8.81, 15.26], [-2.46, -11.54, 15.24], [-9.85, -10.18, 15.35], [-0.01, -12.57, 16.29], [-0.0, -7.79, 16.29], [-1.22, -10.16, 17.63], [-8.64, -10.19, 17.64], [-2.49, -7.88, 17.67], [-2.49, -12.44, 17.62], [-0.0, -7.84, 18.93], [-0.07, -12.51, 18.94], [-9.85, -10.17, 20.13], [-2.47, -11.49, 19.92], [-2.5, -8.9, 19.97], [-1.24, -6.78, 7.41], [-8.63, -6.78, 7.41], [-7.39, -2.02, 8.52], [-7.39, -4.76, 8.52], [-0.0, -3.39, 8.51], [-0.0, -5.73, 9.46], [-9.85, -1.05, 9.46], [-6.16, -3.39, 10.89], [-8.62, -3.39, 10.89], [-7.38, -1.1, 10.85], [-7.39, -5.69, 10.85], [-9.85, -1.0, 12.22], [-9.85, -5.79, 12.22], [-0.0, -3.39, 13.13], [-7.39, -4.76, 13.25], [-7.39, -2.03, 13.25], [-8.62, -6.78, 14.25], [-1.23, -6.78, 14.25], [-0.0, -2.02, 15.25], [-0.0, -4.76, 15.24], [-7.38, -3.39, 15.34], [-7.39, -5.79, 16.29], [-7.4, -1.01, 16.29], [-8.61, -3.38, 17.58], [-6.17, -3.4, 17.58], [-9.82, -1.1, 17.66], [-9.84, -5.67, 17.63], [-7.4, -0.99, 19.11], [-7.43, -5.79, 18.96], [-7.36, -3.44, 19.95], [-9.83, -4.71, 19.94], [-9.79, -2.12, 19.96], [-8.62, -13.56, 7.41], [-6.16, -13.57, 7.41], [-4.93, -8.81, 8.52], [-4.92, -11.54, 8.52], [-7.39, -10.18, 8.51], [-7.39, -12.52, 9.46], [-7.39, -7.84, 9.46], [-3.69, -10.18, 10.89], [-6.16, -10.18, 10.89], [-4.92, -7.88, 10.85], [-4.92, -12.47, 10.85], [-7.39, -7.79, 12.22], [-7.39, -12.57, 12.22], [-7.39, -10.18, 13.13], [-4.93, -11.54, 13.25], [-4.93, -8.81, 13.25], [-6.16, 0.0, 14.25], [-8.62, 0.0, 14.25], [-7.39, -8.81, 15.25], [-7.39, -11.54, 15.25], [-4.93, -10.18, 15.34], [-4.92, -12.57, 16.29], [-4.92, -7.79, 16.29], [-6.15, -10.19, 17.6], [-3.71, -10.15, 17.58], [-7.36, -7.91, 17.63], [-7.38, -12.49, 17.64], [-4.91, -7.78, 19.12], [-4.88, -12.6, 18.98], [-4.93, -10.24, 19.94], [-7.39, -11.4, 19.88], [-7.37, -8.8, 19.96], [-2.25, -5.04, 30.99], [-8.82, -6.17, 29.12], [-2.25, -5.03, 27.19], [-8.77, -6.29, 25.29], [-0.44, -3.6, 22.99], [-6.95, -5.84, 21.95], [-2.25, -11.83, 30.99], [-8.82, -12.95, 29.12], [-2.25, -11.82, 27.19], [-8.77, -13.01, 25.32], [-1.98, -10.77, 22.99], [-9.28, -12.99, 21.73], [-5.54, -7.3, 30.99], [-2.25, -8.43, 29.12], [-5.53, -7.29, 27.19], [-2.23, -8.13, 25.27], [-2.93, -6.05, 21.91], [-0.11, -7.48, 21.81], [-5.54, -0.52, 30.99], [-2.25, -1.65, 29.12], [-5.53, -0.51, 27.19], [-2.36, -1.39, 25.4], [-5.39, -12.66, 22.03], [-2.39, -0.61, 21.72], [-8.82, -9.56, 30.99], [-5.54, -10.69, 29.12], [-8.82, -9.55, 27.19], [-5.33, -10.78, 25.46], [-8.07, -9.92, 23.05], [-4.89, -8.68, 22.33], [-8.82, -2.78, 30.99], [-5.54, -3.91, 29.12], [-8.82, -2.77, 27.19], [-5.68, -4.07, 25.51], [-7.34, -2.03, 22.49], [-4.2, -3.14, 22.62]], "relaxed_positions_A": [[-6.16, -6.78, 7.41], [-3.7, -6.78, 7.41], [-2.47, -2.02, 8.52], [-2.46, -4.76, 8.52], [-4.93, -3.39, 8.51], [-4.93, -5.73, 9.46], [-4.92, -1.05, 9.46], [-1.23, -3.39, 10.89], [-3.69, -3.39, 10.89], [-2.46, -1.1, 10.85], [-2.46, -5.69, 10.85], [-4.92, -1.0, 12.22], [-4.92, -5.79, 12.22], [-4.93, -3.39, 13.13], [-2.46, -4.76, 13.25], [-2.46, -2.03, 13.25], [-3.69, -6.78, 14.25], [-6.16, -6.78, 14.25], [-4.91, -2.03, 15.24], [-4.92, -4.76, 15.26], [-2.45, -3.4, 15.37], [-2.45, -5.79, 16.3], [-2.46, -1.01, 16.29], [-3.67, -3.41, 17.66], [-1.23, -3.39, 17.66], [-4.95, -1.13, 17.61], [-4.94, -5.69, 17.62], [-2.39, -1.03, 18.91], [-2.39, -5.77, 18.96], [-2.45, -3.39, 20.13], [-4.91, -4.71, 19.87], [-4.93, -2.02, 19.89], [-3.7, -13.56, 7.41], [-1.24, -13.57, 7.41], [-0.0, -8.81, 8.52], [-9.85, -11.54, 8.52], [-2.47, -10.18, 8.51], [-2.46, -12.52, 9.46], [-2.46, -7.84, 9.46], [-8.62, -10.18, 10.89], [-1.23, -10.18, 10.89], [-9.85, -7.88, 10.85], [-9.85, -12.47, 10.85], [-2.46, -7.79, 12.22], [-2.46, -12.57, 12.22], [-2.46, -10.18, 13.13], [0.0, -11.54, 13.25], [0.0, -8.81, 13.25], [-1.23, 0.0, 14.25], [-3.69, 0.0, 14.25], [-2.46, -8.81, 15.26], [-2.46, -11.55, 15.26], [-9.85, -10.18, 15.37], [-0.0, -12.57, 16.29], [-0.0, -7.79, 16.3], [-1.22, -10.17, 17.66], [-8.64, -10.19, 17.67], [-2.51, -7.9, 17.65], [-2.5, -12.45, 17.62], [-0.04, -7.82, 18.93], [-0.07, -12.55, 18.92], [-9.85, -10.19, 20.13], [-2.5, -11.5, 19.92], [-2.5, -8.89, 19.94], [-1.24, -6.78, 7.41], [-8.63, -6.78, 7.41], [-7.39, -2.02, 8.52], [-7.39, -4.76, 8.52], [-0.0, -3.39, 8.51], [-0.0, -5.73, 9.46], [-9.85, -1.05, 9.46], [-6.16, -3.39, 10.89], [-8.62, -3.39, 10.89], [-7.38, -1.1, 10.85], [-7.39, -5.69, 10.85], [-9.85, -1.0, 12.22], [-9.85, -5.79, 12.22], [0.0, -3.39, 13.13], [-7.39, -4.76, 13.25], [-7.39, -2.03, 13.25], [-8.62, -6.78, 14.25], [-1.23, -6.78, 14.25], [-0.0, -2.02, 15.26], [0.0, -4.76, 15.26], [-7.38, -3.39, 15.34], [-7.39, -5.78, 16.31], [-7.38, -1.02, 16.31], [-8.6, -3.39, 17.61], [-6.15, -3.4, 17.6], [-9.8, -1.12, 17.64], [-9.83, -5.67, 17.63], [-7.42, -0.91, 19.15], [-7.44, -5.87, 19.02], [-7.34, -3.43, 19.94], [-9.8, -4.71, 19.93], [-9.79, -2.11, 19.94], [-8.62, -13.56, 7.41], [-6.16, -13.57, 7.41], [-4.93, -8.81, 8.52], [-4.92, -11.54, 8.52], [-7.39, -10.18, 8.51], [-7.39, -12.52, 9.46], [-7.39, -7.84, 9.46], [-3.69, -10.18, 10.89], [-6.16, -10.18, 10.89], [-4.92, -7.88, 10.85], [-4.92, -12.47, 10.85], [-7.39, -7.79, 12.22], [-7.39, -12.57, 12.22], [-7.39, -10.18, 13.13], [-4.93, -11.54, 13.25], [-4.93, -8.81, 13.25], [-6.16, 0.0, 14.25], [-8.62, 0.0, 14.25], [-7.4, -8.82, 15.25], [-7.4, -11.54, 15.27], [-4.93, -10.18, 15.35], [-4.92, -12.56, 16.31], [-4.92, -7.8, 16.32], [-6.15, -10.19, 17.62], [-3.71, -10.16, 17.61], [-7.35, -7.92, 17.62], [-7.37, -12.48, 17.63], [-4.9, -7.69, 19.14], [-4.87, -12.66, 19.03], [-4.94, -10.22, 19.95], [-7.37, -11.46, 19.89], [-7.38, -8.8, 19.92], [-2.35, -5.0, 31.04], [-8.92, -6.13, 29.17], [-2.35, -4.99, 27.24], [-8.88, -6.29, 25.34], [-0.33, -3.51, 23.01], [-7.06, -5.68, 22.03], [-2.35, -11.79, 31.04], [-8.92, -12.92, 29.17], [-2.35, -11.78, 27.24], [-8.86, -13.01, 25.33], [-2.08, -10.63, 22.94], [-9.47, -12.89, 21.75], [-5.64, -7.27, 31.04], [-2.35, -8.39, 29.17], [-5.63, -7.25, 27.24], [-2.36, -8.08, 25.32], [-2.74, -6.04, 21.9], [0.0, -7.57, 21.84], [-5.64, -0.48, 31.04], [-2.35, -1.61, 29.17], [-5.63, -0.47, 27.24], [-2.45, -1.43, 25.42], [-5.3, -12.49, 22.08], [-2.49, -0.71, 21.79], [-8.92, -9.53, 31.04], [-5.64, -10.65, 29.17], [-8.92, -9.52, 27.24], [-5.38, -10.71, 25.48], [-8.0, -10.02, 23.02], [-5.0, -8.44, 22.29], [-8.92, -2.74, 31.04], [-5.64, -3.87, 29.17], [-8.92, -2.73, 27.24], [-5.88, -3.98, 25.56], [-7.25, -1.69, 22.33], [-4.27, -3.31, 22.71]], "largest_force_eV_per_A": 0.066}, "notes_on_the_results": {"warnings": ["The joined cell has rearranged, moving an atom of Ca in Ca by 3.4 Å, and another search could end elsewhere.", "In the joined cell, through much of the slab of Ca, some distances between neighbours have changed by about 0.3 Å beyond any strain, so it may no longer have the structure that is named."]}, "run_times": ["structure search with the learned potential PET-MAD and D3 (164 atoms): 355 s on 16 vCPUs (AMD EPYC).", "r²SCAN+rVV10 relaxation of a slab in our DFT code, 6 runs (128 to 164 atoms): 147 to 1,458 s each on 16 vCPUs (AMD EPYC, Intel Xeon).", "r²SCAN+rVV10 single point of a slab in our DFT code, 3 runs (164 atoms): 455 to 568 s each on 60 vCPUs (Intel Xeon).", "r²SCAN+rVV10 single point of a slab in our DFT code, 3 runs (128 atoms): 94 to 354 s each on 16 vCPUs (AMD EPYC, Intel Xeon).", "r²SCAN+rVV10 relaxation of a slab in our DFT code (36 atoms): 112 s on 16 vCPUs (Intel Xeon).", "r²SCAN+rVV10 single point of a slab in our DFT code (36 atoms): 234 s on 16 vCPUs (Intel Xeon)."]}